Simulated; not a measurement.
{"formula": "TlAg2RhCl8", "space_group": "P2/m", "property": "spin–orbit splittings at the band edges", "method": {"name": "r²SCAN with spin–orbit coupling", "program": "dft", "known_error": "In our tests on 11 semiconductors with no atom heavier than tellurium, r²SCAN's split-off energies were typically 5% under the measured ones (in Carrier and Wei, arXiv:cond-mat/0403409), while its gaps are usually too narrow, and its spin splittings have had only one test against measurement (Sakano et al., arXiv:1205.3005)."}, "notes": ["The bands, and so the gap, were made self-consistent with spin–orbit coupling, with no atom moved.", "The crystal has an inversion, which with time reversal keeps every level twofold, so no band's spins are split.", "The remaining notes are on the crystal's structure and ground state.", "r²SCAN+rVV10 puts Cu's and Ag's filled d levels too high, so such a compound's gap is typically 1 to 2 eV too narrow, and can close."], "caution": "The crystal's structure or ground state is in some doubt; see the notes after the results.", "structure": {"cell": {"a": 5.925, "b": 7.628, "c": 6.215, "beta": 92.55}, "sites": [["Tl", "1a", 0, 0, 0], ["Ag", "2l", 0.5, 0.2652, 0.5], ["Rh", "1b", 0, 0.5, 0], ["Cl", "2m", 0.2601, 0, 0.3392], ["Cl", "2n", 0.232, 0.5, 0.319], ["Cl", "4o", 0.2248, 0.2798, 0.855]], "relaxed_in": "r²SCAN+rVV10", "starting_structure": "a calculated one from the Alexandria database"}, "values": {"r²SCAN_gap_without_the_coupling_eV": 0.52, "r²SCAN_gap_with_the_coupling_eV": 0.53, "valence_top_at": "Γ", "conduction_bottom_at": "Γ", "valence_spin_splitting_meV": 0, "valence_spin_splitting_coefficient_α_eV_Å": 0, "conduction_spin_splitting_meV": 0, "conduction_spin_splitting_coefficient_α_eV_Å": 0}, "ground_state": {"method": "r²SCAN+rVV10", "program": "dft", "energy_above_hull_meV_per_atom": 30, "magnetic_order": "none"}, "notes_on_the_results": {"notes": ["Without the coupling, neither edge is a threefold level that lies clear of the other bands, so no split-off energy is given.", "The remaining notes are on the crystal's structure and ground state.", "The crystal's strongest bonds, judged by their lengths, formed layers before its relaxation, and now form a three-dimensional network."]}, "run_times": {"this_property": ["r²SCAN single point, 2 runs (12 atoms): 11 s (36 k-points) and 63 s (144 k-points) on 4 vCPUs (Intel Xeon).", "r²SCAN single point with band energies (12 atoms, 90 k-points, bands at 165 k-points): 7 s on 16 vCPUs (AMD EPYC).", "r²SCAN single point with band energies (12 atoms, 90 k-points, bands at 25 k-points): 27 s on 4 vCPUs (Intel Xeon).", "r²SCAN+SOC single point with band energies (12 atoms, 60 k-points, with a search for the band edges over many further k-points): 10 s on 16 vCPUs (AMD EPYC).", "Together these used 11 vCPU-minutes."]}}